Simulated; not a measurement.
{"formula": "InAs", "space_group": "F-43m", "property": "the optical frequencies, with the atoms that move in each", "method": {"name": "lattice dynamics at Γ, starting from the crystal as relaxed in r²SCAN+D3", "program": "our DFT code", "run_in": "r²SCAN+D3", "as_run": ["Our DFT code calculated the vibrations at Γ by perturbation theory in r²SCAN+D3, for the relaxed crystal."], "in_general": "The harmonic frequencies at the zone centre of the primitive cell are calculated in the ground state's own method and magnetic order, for a metal or an insulator. They leave out the longitudinal shift, anharmonicity and the rest of the zone, so they can't show that a crystal is stable. Against 15 or more crystals' measurements, r²SCAN's and HSE06's highest frequency was typically 2 or 3% off, more if soft. Our DFT code gives the force constants, or VASP the forces on displaced atoms, from which our own scripts take them. The scripts impose the crystal's symmetry and the acoustic sum rule, and find the modes."}, "notes": ["Our DFT code calculated the vibrations at Γ by perturbation theory in r²SCAN+D3, for the relaxed crystal."], "structure": {"cell": {"a": 6.08}, "sites": [["In", "4a", 0, 0, 0], ["As", "4c", 0.25, 0.25, 0.25]], "relaxed_in": "r²SCAN+D3", "starting_structure": "a measured one from the Crystallography Open Database"}, "values": {"lowest_optical_vibration_at_Γ_in_cm⁻¹": 214, "highest_vibration_at_Γ_without_the_longitudinal_shift_in_cm⁻¹": 214}, "notes_on_the_results": {"notes": ["Optical vibrations at Γ in cm⁻¹: 214 (×3). Its kinetic energy is 61% As and 39% In. In a polar crystal these are the transverse frequencies.", "Each element's frequency in cm⁻¹, if one of its atoms moved in every primitive cell, all in step, with the other atoms held, as a root mean square over sites and directions: In 135 and As 167. The root mean square of all the frequencies at Γ, with the three acoustic ones as zero, is 152 cm⁻¹."]}, "run_times": {"this_calculation": ["Our DFT code, r²SCAN+D3 DFPT Γ-point phonons with their ground state (2 atoms, 9×9×9 k-mesh): 24 s on 4 vCPUs (Intel Xeon)."]}}